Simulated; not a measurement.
{"formula": "Sr2GaBiSb", "space_group": "Pmmn", "property": "optical response and colour of a metal", "method": {"name": "r²SCAN+rVV10", "program": "dft", "known_error": "In our tests on 21 metals, its reflectance near 633 nm missed the measured one by 4 percentage points in the median, but by 19 to 28 in copper, TiN and AuAl₂, and in an earlier test by 38 in VN."}, "notes": ["The spectrum is that of independent particles, without local fields or spin–orbit coupling. The free electrons' damping isn't calculated, but taken as 0.1 eV. The transitions between bands are smeared by 0.1 eV, and their lifetimes, which would smooth peaks and dips, are left out.", "A reflectance is a flat surface's at normal incidence, and the colour is that of its mirror reflection in daylight. They and ε are means over polarisations. The film is free-standing and has that mean ε, and the sunlight is AM1.5G. The sphere is far smaller than the wavelength, and a value for a range is a mean over photon energy. The dip is the lowest clear local minimum from 390 to 750 nm, and its place is only rough.", "The lowest plasmon is taken as the first energy at which ε₁ rises through zero with an ε₂ under 2, or under 5 if that zero is sharp. The strongest peak of energy loss can lie far higher. Over 8 eV ε₁ often grazes zero, so the plasmon can be many eV wide, and another zero could have counted. Its energy hasn't been tested against measurement."], "structure": {"origin_choice": 2, "cell": {"a": 4.988, "b": 8.501, "c": 7.897}, "sites": [["Sr", "4e", 0.25, 0.5068, 0.2302], ["Ga", "2a", 0.25, 0.25, 0.5702], ["Bi", "2b", 0.25, 0.75, 0.5893], ["Sb", "2a", 0.25, 0.25, 0.9036]], "relaxed_in": "r²SCAN+rVV10", "starting_structure": "a calculated one from the Alexandria database"}, "values": {"unscreened_plasma_energy_of_free_electrons_eV": 3.47, "least_unscreened_plasma_energy_over_polarisations_eV": 0.9, "polarisation_of_plasmon_and_onset": "along a", "lowest_plasmon_eV": 11.32, "interband_onset_eV": null, "reflectance_percent": {"450 nm": 36, "550 nm": 39, "633 nm": 41, "650 nm": 41}, "permittivity_at_633_nm": {"ε1": 8.0, "ε2": 11}, "dip_in_reflectance": {"wavelength_nm": 490, "reflectance_percent": 36}, "interband_ε2": {"0.5 eV": 4.6, "0.75 eV": 3.1, "1 eV": 1.7, "1.25 eV": 2.5, "1.5 eV": 9.4, "2 eV": 11, "3 eV": 11, "5 eV": 6.8}, "colour_CIELAB": {"L*": 69, "a*": 2, "b*": 4, "C*": 5}, "sunlight_absorbed_by_an_opaque_piece_percent": 58, "daylight_through_a_10_nm_film_percent": 38, "width_of_hyperbolic_range_eV": 0.9, "absorption_of_a_small_sphere_in_water_um2_per_um3": {"400 to 700 nm": 16, "700 to 1350 nm": 5.7}, "mean_interband_ε2_from_800_to_2500_nm": 3.9}, "ground_state": {"method": "r²SCAN+rVV10", "program": "dft", "energy_above_hull_meV_per_atom": 79, "magnetic_order": "none"}, "notes_on_the_results": {"notes": ["The free electrons' plasma energy is 3.47 eV (5.4 along a, 2.5 along b and 0.9 along c). The plasmon is given for light polarised along a, where the crystal conducts best. That polarisation's ε₁ first rises through zero at 1.30 eV, but with an ε₂ of 6.7 that is too damped to count as a plasmon. The lowest zero that is sharp, or has little loss, is the plasmon at 11.32 eV.", "Up to 8 eV, the mean ε₂ of the transitions between bands has local peaks of 12 at 2.1 eV and 12 at 3.1 eV. For light polarised along a, the ε₂ of the transitions between bands is already over 1 at 0.3 eV, the lowest energy that is looked at, so no onset is given. A clear window, in which it stays under 1 just above the plasmon, is looked for only where the plasmon lies under 5 eV.", "At 633 nm, by axis, ε is −0.70 + 10i along a, 8.3 + 11i along b and 16 + 12i along c. Depending on the polarisation, it reflects 44% along a, 37% along b and 43% along c, a contrast of 7 points.", "Between 0.5 and 5 eV, a small sphere of it in water absorbs with its most prominent peak at 1.24 eV, where its cross-section for each volume is 8.9 μm² per μm³ and ε is −3.3 + 5.4i for the polarisation that absorbs most. By 5 eV that cross-section has risen further, to 64. The sphere's plasmon needs ε₁ near −3.5 and a small ε₂.", "From 0.3 eV, the lowest energy that is looked at, to 1.20 eV the crystal is hyperbolic: ε₁ is negative for one polarisation and positive for another, and in both larger in size than ε₂. The loss matters least at 0.72 eV, where ε is −45 + 12i along a, −1.8 + 6.1i along b and 11 + 1.9i along c. Its upper end is set by the negative ε₁, and just beyond it ε is −5.0 + 5.2i along a.", "The remaining notes are on the crystal's structure and ground state.", "The crystal's relaxation began in space group P2_1/m with 10 atoms in the primitive cell, and ended within 0.03 Å of the higher symmetry of space group Pmmn."]}, "run_times": {"this_property": ["r²SCAN+rVV10 single point with independent-particle optics (10 atoms, 180 k-points, 45-point k-mesh for the optics, 174 bands, k·p interpolation between the k-points): 39 s on 16 vCPUs (AMD EPYC)."]}}